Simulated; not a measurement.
{"material": "Re(0001) on Mo-ended Mo₃Si(110) (A15 structure)", "family": "metal films on silicides and a germanide", "design": {"metal": "Re(0001)", "substrate": "Mo3Si(110):Mo"}, "interface": "Re(0001) on Mo-ended Mo₃Si(110) (A15 structure)", "metal_structure": "hcp", "model": "A clean film on a clean face, at 0 K. It is strained to a common cell with at least six of its atoms to a layer, and never to a smaller one or a multiple of that, even where the two lattices match, so it usually meets the face at many different sites. The work of adhesion is the work to part them, or twice the metal's surface energy if that is less. The contact angle follows from it by the Young–Dupré equation.", "method": "r²SCAN+rVV10 with PAW at 450 eV, in the DFT code. The learned potential PET-MAD searched for the face's reconstruction and the film's placing, and DFT relaxed the lowest that it found, with the ceramic's lower half held and the film's outer layers rigid. There is no dipole correction. Each material's crystal and surface energy, and an insulator's band edges, were calculated once beforehand, and aren't among this design's timed runs.", "check_against_measurements": {"summary": "No measurement of wetting was found for these crystals, so the values are unchecked. On insulating oxides and halides, the same method's changes were 0.73 J/m² off, against 0.84 for predicting none.", "properties": {}}, "warnings": ["This face's ending names its highest atoms, or an ionic crystal's highest cation, which needn't make up its whole outer plane."], "work_of_adhesion_J_per_m2": 5.03, "work_to_part_J_per_m2": 5.03, "work_to_part_before_sides_relax_J_per_m2": 6.57, "work_to_part_by_PET_MAD_J_per_m2": 4.76, "given_back_as_sides_relax_J_per_m2": {"film": 1.27, "ceramic": 0.26}, "contact_angle_degrees": 55, "metal_surface_energy_J_per_m2": 3.21, "ceramic_surface_energy_mean_of_both_faces_J_per_m2": 3.19, "first_layer_above_highest_ceramic_atom_angstrom": 1.87, "first_layer_to_nearest_ceramic_atom": {"Re–Mo": {"least_angstrom": 2.4, "mean_angstrom": 2.65, "film_atoms": 10, "film_atoms_near_the_least": 6, "near_means_within_angstrom": 0.35}, "Re–Si": {"least_angstrom": 4.51, "mean_angstrom": 4.74, "film_atoms": 10, "film_atoms_near_the_least": 6, "near_means_within_angstrom": 0.35}}, "in_the_top_angstrom_of_a_cell_of_the_bare_face": "4 Mo", "area_angstrom2": 67.2, "film_principal_strains": [0.0224, 0.0017], "angle_as_laid_between_film_shortest_in_plane_bond_and_face_shortest_repeat_degrees": 29.5, "k_mesh": [5, 2, 1], "crystals": ["Mo₃Si is indexed in Pm-3n, with a = 4.874 Å, as DFT relaxed it. It started from the Crystallography Open Database's entry 1539541, which PET-MAD relaxed first."], "structure_relaxed_by_PET_MAD": {"cell_angstrom": [[0.0, -4.874, 0.0], [13.786, 0.0, 0.0], [0.0, 0.0, 28.782]], "elements": ["Mo", "Mo", "Mo", "Mo", "Mo", "Mo", "Mo", "Mo", "Mo", "Mo", "Mo", "Mo", "Si", "Si", "Si", "Si", "Mo", "Mo", "Mo", "Mo", "Mo", "Mo", "Mo", "Mo", "Mo", "Mo", "Mo", "Mo", "Si", "Si", "Si", "Si", "Mo", "Mo", "Mo", "Mo", "Mo", "Mo", "Mo", "Mo", "Mo", "Mo", "Mo", "Mo", "Si", "Si", "Si", "Si", "Re", "Re", "Re", "Re", "Re", "Re", "Re", "Re", "Re", "Re", "Re", "Re", "Re", "Re", "Re", "Re", "Re", "Re", "Re", "Re", "Re", "Re", "Re", "Re", "Re", "Re", "Re", "Re", "Re", "Re", "Re", "Re", "Re", "Re", "Re", "Re", "Re", "Re", "Re", "Re"], "positions_angstrom": [[10.974, -2.473, 14.659], [4.27, -2.418, 14.656], [13.151, -0.036, 14.661], [6.064, 0.017, 14.654], [8.552, -1.214, 13.97], [1.794, -1.212, 13.958], [8.543, -3.648, 13.958], [1.786, -3.65, 13.971], [12.95, -2.461, 13.12], [6.033, -2.427, 13.026], [11.174, -4.901, 13.121], [4.305, -4.865, 13.024], [13.808, -0.006, 12.186], [6.898, 0.005, 12.149], [10.316, -2.444, 12.185], [3.442, -2.432, 12.148], [7.761, -2.435, 11.32], [0.863, -2.439, 11.358], [9.475, -4.876, 11.357], [2.575, -4.872, 11.319], [12.064, -1.225, 10.492], [5.17, -1.216, 10.456], [12.063, -3.663, 10.492], [5.171, -3.654, 10.456], [9.478, -2.437, 9.588], [2.585, -2.437, 9.588], [7.755, 0.0, 9.588], [0.862, 0.0, 9.588], [10.339, -4.874, 8.712], [3.446, -4.874, 8.712], [6.894, -2.437, 8.712], [0.001, -2.437, 8.712], [11.294, -2.437, 7.866], [4.4, -2.437, 7.866], [12.832, -4.874, 7.866], [5.939, -4.874, 7.866], [8.616, -1.219, 7.016], [1.723, -1.219, 7.016], [8.616, -3.656, 7.016], [1.724, -3.656, 7.016], [13.009, -2.438, 6.063], [6.116, -2.438, 6.063], [11.116, 0.0, 6.063], [4.223, 0.0, 6.063], [13.702, -0.001, 5.5], [6.809, -0.001, 5.5], [10.423, -2.437, 5.5], [3.53, -2.437, 5.5], [1.575, -4.848, 16.528], [0.184, -7.283, 16.201], [4.281, -4.787, 16.538], [2.826, -7.27, 16.62], [7.511, -4.835, 16.618], [6.052, -7.227, 16.542], [10.15, -4.846, 16.201], [8.76, -7.286, 16.526], [12.683, -4.7, 16.993], [11.44, -7.136, 16.992], [3.093, -5.668, 18.798], [1.705, -8.146, 18.81], [5.842, -5.644, 18.701], [4.491, -8.081, 18.704], [8.628, -5.71, 18.811], [7.241, -8.105, 18.797], [11.309, -5.629, 18.998], [9.965, -8.163, 18.836], [0.369, -5.726, 18.837], [12.809, -8.068, 18.998], [1.72, -4.857, 21.057], [0.341, -7.294, 21.057], [4.477, -4.857, 21.057], [3.098, -7.294, 21.057], [7.234, -4.857, 21.057], [5.855, -7.294, 21.057], [9.991, -4.857, 21.057], [8.612, -7.294, 21.057], [12.748, -4.857, 21.057], [11.37, -7.294, 21.057], [3.098, -5.669, 23.282], [1.719, -8.106, 23.282], [5.855, -5.669, 23.282], [4.477, -8.106, 23.282], [8.612, -5.669, 23.282], [7.234, -8.106, 23.282], [11.37, -5.669, 23.282], [9.991, -8.106, 23.282], [0.341, -5.669, 23.282], [12.748, -8.106, 23.282]]}, "structure_relaxed_by_DFT": {"cell_angstrom": [[0.0, -4.874, 0.0], [13.786, 0.0, 0.0], [0.0, 0.0, 28.782]], "elements": ["Mo", "Mo", "Mo", "Mo", "Mo", "Mo", "Mo", "Mo", "Mo", "Mo", "Mo", "Mo", "Si", "Si", "Si", "Si", "Mo", "Mo", "Mo", "Mo", "Mo", "Mo", "Mo", "Mo", "Mo", "Mo", "Mo", "Mo", "Si", "Si", "Si", "Si", "Mo", "Mo", "Mo", "Mo", "Mo", "Mo", "Mo", "Mo", "Mo", "Mo", "Mo", "Mo", "Si", "Si", "Si", "Si", "Re", "Re", "Re", "Re", "Re", "Re", "Re", "Re", "Re", "Re", "Re", "Re", "Re", "Re", "Re", "Re", "Re", "Re", "Re", "Re", "Re", "Re", "Re", "Re", "Re", "Re", "Re", "Re", "Re", "Re", "Re", "Re", "Re", "Re", "Re", "Re", "Re", "Re", "Re", "Re"], "positions_angstrom": [[10.973, -2.449, 14.608], [4.283, -2.379, 14.66], [13.152, -0.013, 14.608], [6.055, 0.061, 14.66], [8.534, -1.206, 13.939], [1.791, -1.212, 13.938], [8.549, -3.649, 13.938], [1.806, -3.644, 13.939], [12.959, -2.447, 13.099], [6.032, -2.41, 13.025], [11.166, -4.884, 13.099], [4.306, -4.848, 13.025], [13.823, 0.002, 12.16], [6.896, 0.02, 12.142], [10.302, -2.435, 12.16], [3.444, -2.418, 12.142], [7.754, -2.425, 11.304], [0.858, -2.434, 11.325], [9.481, -4.871, 11.325], [2.585, -4.862, 11.304], [12.062, -1.22, 10.482], [5.17, -1.21, 10.443], [12.063, -3.657, 10.482], [5.17, -3.647, 10.443], [9.478, -2.437, 9.588], [2.585, -2.437, 9.588], [7.755, 0.0, 9.588], [0.862, 0.0, 9.588], [10.339, -4.874, 8.712], [3.446, -4.874, 8.712], [6.894, -2.437, 8.712], [0.001, -2.437, 8.712], [11.294, -2.437, 7.866], [4.4, -2.437, 7.866], [12.832, -4.874, 7.866], [5.939, -4.874, 7.866], [8.616, -1.219, 7.016], [1.723, -1.219, 7.016], [8.616, -3.656, 7.016], [1.724, -3.656, 7.016], [13.009, -2.438, 6.063], [6.116, -2.438, 6.063], [11.116, 0.0, 6.063], [4.223, 0.0, 6.063], [13.702, -0.001, 5.5], [6.809, -0.001, 5.5], [10.423, -2.437, 5.5], [3.53, -2.437, 5.5], [1.566, -4.879, 16.493], [0.181, -7.306, 16.128], [4.223, -4.773, 16.489], [2.796, -7.302, 16.604], [7.544, -4.865, 16.604], [6.115, -7.211, 16.489], [10.157, -4.869, 16.128], [8.772, -7.316, 16.493], [12.68, -4.791, 16.961], [11.444, -7.228, 16.961], [3.116, -5.711, 18.734], [1.708, -8.206, 18.735], [5.848, -5.694, 18.634], [4.489, -8.132, 18.633], [8.629, -5.77, 18.735], [7.221, -8.148, 18.733], [11.276, -5.68, 18.909], [9.966, -8.23, 18.771], [0.371, -5.793, 18.771], [12.847, -8.118, 18.909], [1.722, -4.912, 21.0], [0.344, -7.349, 21.0], [4.479, -4.912, 21.0], [3.101, -7.349, 21.0], [7.236, -4.912, 21.0], [5.858, -7.349, 21.0], [9.994, -4.912, 21.0], [8.615, -7.349, 21.0], [12.751, -4.912, 21.0], [11.372, -7.349, 21.0], [3.101, -5.725, 23.225], [1.722, -8.162, 23.225], [5.858, -5.725, 23.225], [4.479, -8.162, 23.225], [8.615, -5.725, 23.225], [7.236, -8.162, 23.225], [11.372, -5.725, 23.225], [9.994, -8.162, 23.225], [0.343, -5.725, 23.225], [12.751, -8.162, 23.225]]}, "run_times": ["search of a film's placings with PET-MAD (88 atoms): 52 s on 16 vCPUs (AMD EPYC).", "r²SCAN+rVV10 relaxation of a slab, 5 runs (40 to 88 atoms): 36 to 527 s each on 16 vCPUs (AMD EPYC, Intel Xeon)."]}